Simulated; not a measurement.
{"series": "Loss of OMe from Ti(OMe)ₙCl₄₋ₙ as a radical, in the gas", "what_changes": "the number of OMe ligands, n", "about": "These values are gathered from the members' own records, and the series may have further members that aren't given here. A pair of members is compared in the methods that have both. The methods disagree on it if two put it in opposite orders, each by more than any stated margin, and it's otherwise too close to tell if one is within that margin. Signs are counted likewise. A percentage is null where the mean size is within the margin. Agreement between methods doesn't show that they're right.", "quantities": [{"quantity": "the reaction's enthalpy at 298 K, in kJ/mol", "methods_and_checks": ["Single points, in Gaussian bases, on PBE0-D3(BJ) structures, with shared vibrational and spin–orbit terms. CCSD(T) is in a triple-zeta basis, with MP2's correction to quadruple zeta. A member may never have been made. The check that follows covers only the members that are marked as within it. On 30 measured transition metals' bond enthalpies (nearly all to F, Cl or methyl, and none of them to Zr or Hf), ωB97M-V is off by a mean of 18 kJ/mol (4.8%), and passes the marks that were set beforehand."], "members": [{"member": "TiCl3(OMe)", "note": "ωB97M-V's reaction energy is 39 kJ/mol below CCSD(T)'s 422 (both electronic), so the main value is unsure.", "ωB97M-V": 367.2, "PBE0-D3(BJ)": 373.1, "r²SCAN-D4": 400.6, "ωB97M(2)": 401.3, "CCSD(T)": 406.5}, {"member": "TiCl(OMe)3", "note": "ωB97M-V's reaction energy is 31 kJ/mol below CCSD(T)'s 415 (both electronic), so the main value is unsure.", "ωB97M-V": 369.7, "PBE0-D3(BJ)": 371.7, "r²SCAN-D4": 395.9, "ωB97M(2)": 394.4, "CCSD(T)": 400.7}, {"member": "Ti(OMe)4", "note": "ωB97M-V's reaction energy is 26 kJ/mol below CCSD(T)'s 411 (both electronic), so the main value is unsure.", "ωB97M-V": 370.1, "PBE0-D3(BJ)": 369.9, "r²SCAN-D4": 392.0, "ωB97M(2)": 390.0, "CCSD(T)": 396.4}], "agreement": {"margin": 4.0, "all methods": {"on_each_member's_sign": {"agree": 3, "disagree": 0}, "on_each_pair's_order": {"agree": 0, "disagree": 0, "too_close_to_tell": 3}}, "PBE0-D3(BJ) against ωB97M-V": {"on_each_member's_sign": {"agree": 3, "disagree": 0}, "on_each_pair's_order": {"agree": 0, "disagree": 0, "too_close_to_tell": 3}, "mean_difference": 2.57, "mean_absolute_difference_as_percent_of_the_mean_size": 0.7, "mean_absolute_difference_in_changes_between_members_as_percent_of_their_mean_size": null}, "r²SCAN-D4 against ωB97M-V": {"on_each_member's_sign": {"agree": 3, "disagree": 0}, "on_each_pair's_order": {"agree": 0, "disagree": 0, "too_close_to_tell": 3}, "mean_difference": 27.2, "mean_absolute_difference_as_percent_of_the_mean_size": 7.4, "mean_absolute_difference_in_changes_between_members_as_percent_of_their_mean_size": null}, "ωB97M(2) against ωB97M-V": {"on_each_member's_sign": {"agree": 3, "disagree": 0}, "on_each_pair's_order": {"agree": 0, "disagree": 0, "too_close_to_tell": 3}, "mean_difference": 26.2, "mean_absolute_difference_as_percent_of_the_mean_size": 7.1, "mean_absolute_difference_in_changes_between_members_as_percent_of_their_mean_size": null}, "CCSD(T) against ωB97M-V": {"on_each_member's_sign": {"agree": 3, "disagree": 0}, "on_each_pair's_order": {"agree": 0, "disagree": 0, "too_close_to_tell": 3}, "mean_difference": 32.2, "mean_absolute_difference_as_percent_of_the_mean_size": 8.7, "mean_absolute_difference_in_changes_between_members_as_percent_of_their_mean_size": null}}}, {"quantity": "the length of the bond that breaks, in Å", "methods_and_checks": ["Relaxed in PBE0-D3(BJ), in the DFT code. On 33 measured gas-phase bond lengths, PBE0-D3(BJ) is off by a mean of 0.009 Å (0.5%), and passes the marks that were set beforehand."], "members": [{"member": "TiCl3(OMe)", "PBE0-D3(BJ)": 1.718}, {"member": "TiCl(OMe)3", "PBE0-D3(BJ)": 1.768}, {"member": "Ti(OMe)4", "PBE0-D3(BJ)": 1.792}]}]}